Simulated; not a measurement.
{"formula": "MgHgS2", "space_group": "Cm", "property": "Seebeck coefficient against doping and temperature", "of": {"carriers": "holes"}, "method": {"name": "Boltzmann equation at a constant relaxation time, on HSE06's bands with spin–orbit coupling, as our own script fitted them to its levels and r²SCAN's", "program": "The DFT code and BoltzTraP2 26.3.1", "known_error": "In our only tests with gaps over 1 eV in r²SCAN, on three oxides and TiCoSb, whose gaps reach 2.2 eV, it fell short of all 14 measured coefficients, typically by a third."}, "notes": ["BoltzTraP2 interpolated the bands from 407 k-points that symmetry leaves distinct, and misses further points near the edges by about 1 meV.", "Each mass is that of one parabolic band with as many holes and the same conductivity or Seebeck coefficient.", "The values without an axis are for grains of all orientations side by side. In so low a symmetry the axes are the conductivity's principal ones, which are found anew at each doping and temperature.", "While one sign of carrier conducts, the coefficient depends on how the relaxation time changes with energy, and not on its length. The second set of values has scattering in proportion to the density of states, which in doped crystals missed measurements by more, nearly always falling short, and sometimes had the wrong sign.", "Doping only moves the Fermi level in the static crystal's bands, which is crude at 10²¹ per cm³. Phonon drag and polarons are left out, and whether the crystal can be so doped or so heated isn't calculated.", "The remaining notes are on the crystal's structure and ground state.", "The gap in r²SCAN is typically 20 to 30% too narrow, by our tests."], "caution": "Some of these results are doubtful; see the notes after them.", "structure": {"cell": {"a": 13.597, "b": 4.113, "c": 7.047, "beta": 100.27}, "sites": [["Mg", "2a", 0, 0, 0], ["Mg", "2a", 0.2533, 0, 0.7495], ["Hg", "2a", 0.5029, 0, 0.5053], ["Hg", "2a", 0.7493, 0, 0.2364], ["S", "2a", 0.0709, 0, 0.7035], ["S", "2a", 0.3114, 0, 0.4403], ["S", "2a", 0.5571, 0, 0.1745], ["S", "2a", 0.8171, 0, 0.9194]], "relaxed_in": "r²SCAN", "starting_structure": "a calculated one from the Alexandria database"}, "values": {"net_doping_per_cm3": [1e+18, 1e+19, 1e+20, 1e+21], "seebeck_coefficient_microvolt_per_K": {"300 K": [536, 340, 160, 66], "600 K": [652, 455, 265, 119], "900 K": [724, 526, 332, 162]}, "seebeck_coefficient_with_scattering_by_density_of_states_microvolt_per_K": {"300 K": [468, 273, 96, 14], "600 K": [567, 369, 179, 52], "900 K": [635, 437, 244, 92]}, "seebeck_coefficient_by_axis_microvolt_per_K": {"best conducting": {"300 K": [535, 339, 159, 59], "600 K": [645, 448, 257, 106], "900 K": [710, 512, 318, 145]}, "second": {"300 K": [531, 335, 155, 53], "600 K": [641, 444, 254, 182], "900 K": [725, 527, 338, 225]}, "third": {"300 K": [558, 364, 195, 122], "600 K": [741, 544, 355, 122], "900 K": [806, 608, 407, 167]}}, "conductivity_over_relaxation_time_1e18_per_ohm_m_s": {"300 K": [0.032, 0.32, 3.0, 19], "600 K": [0.025, 0.25, 2.4, 18], "900 K": [0.02, 0.2, 2.0, 17]}, "conductivity_over_relaxation_time_by_axis_1e18_per_ohm_m_s": {"best conducting": {"300 K": [0.076, 0.75, 7.0, 43], "600 K": [0.057, 0.56, 5.3, 39], "900 K": [0.044, 0.44, 4.3, 34]}, "second": {"300 K": [0.016, 0.16, 1.5, 8.1], "600 K": [0.012, 0.12, 1.1, 8.2], "900 K": [0.0093, 0.092, 0.9, 9.2]}, "third": {"300 K": [0.005, 0.05, 0.49, 6.7], "600 K": [0.006, 0.061, 0.62, 7.5], "900 K": [0.0076, 0.076, 0.77, 7.1]}}, "fermi_level_below_the_valence_band_top_eV": {"300 K": [-0.1, -0.03, 0.04, 0.18], "600 K": [-0.26, -0.14, -0.01, 0.16], "900 K": [-0.45, -0.27, -0.09, 0.13]}, "conductivity_mass_in_electron_masses": {"300 K": [0.87, 0.87, 0.95, 1.5], "600 K": [1.1, 1.1, 1.2, 1.6], "900 K": [1.4, 1.4, 1.4, 1.7]}, "seebeck_mass_in_electron_masses": {"300 K": [1.4, 1.4, 1.4, 2.2], "600 K": [1.7, 1.7, 1.8, 2.2], "900 K": [2.0, 2.0, 2.0, 2.3]}, "highest_power_factor_over_relaxation_time_1e10_W_per_m_K2_s": {"300 K": 8.4, "600 K": 26, "900 K": 45}, "doping_at_that_power_factor_per_cm3": {"300 K": 9e+20, "600 K": 1e+21, "900 K": 1e+21}, "seebeck_coefficient_at_that_power_factor_microvolt_per_K": {"300 K": 70, "600 K": 121, "900 K": 162}, "with_a_coefficient_of_at_least_100_microvolt_per_K": {"highest_power_factor_over_relaxation_time_1e10_W_per_m_K2_s": {"300 K": 7.8}, "doping_at_that_power_factor_per_cm3": {"300 K": 3e+20}, "seebeck_coefficient_at_that_power_factor_microvolt_per_K": {"300 K": 101}}, "gap_of_these_bands_eV": 2.04}, "ground_state": {"method": "r²SCAN", "program": "dft", "energy_above_hull_meV_per_atom": 36, "magnetic_order": "none"}, "notes_on_the_results": {"notes": ["The bands are r²SCAN's, corrected by a fit to HSE06's own levels at 55 k-points. Near the edges the fit misses a point that is left out of it by about 2 meV, on average.", "The bands have a gap of 2.04 eV, against a gap of 1.47 eV in r²SCAN with spin–orbit coupling.", "Within 0.3 eV of their top, the valence bands have maxima at Γ (one valley), at Γ (one valley, 0.14 eV lower) and at Γ (one valley, 0.23 eV lower).", "The highest power factor is sought among the dopings of 10¹⁷ to 10²¹ per cm³ that give the coefficient the carriers' own sign, and leave the Fermi level within 0.5 eV of the gap. At 900 K it is still rising at one of those limits. At 300 K its coefficient is under 100 μV/K in size, so the carriers' own conduction of heat would leave a poor thermoelectric."]}, "run_times": {"this_property": ["r²SCAN+SOC single point with band energies, 8 runs (8 atoms, 60 k-points): from 11 s (bands at 7 k-points) to 38 s (bands at 161 k-points) on 16 vCPUs (Intel Xeon), summing to 2.9 min.", "Gaussian-process model of a hybrid's correction to the bands, 3 runs: 3 to 4 s each on 4 vCPUs (Intel Xeon), summing to 10 s.", "HSE06+SOC single point with band energies, 2 runs (8 atoms, 16 k-points, light settings): 2.9 min (bands at 20 k-points) and 3.7 min (bands at 28 k-points) on 16 vCPUs (Intel Xeon).", "BoltzTraP2, band interpolation and Boltzmann transport (8 atoms, 12 bands, 407 irreducible k-points): 29 s on 4 vCPUs (Intel Xeon).", "BoltzTraP2, band interpolation and search for valleys (8 atoms, 12 bands, 407 irreducible k-points): 26 s on 4 vCPUs (Intel Xeon).", "Together these used 2.6 vCPU-hours."]}}